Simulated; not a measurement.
{"formula": "C13H8Cl2N6O2", "space_group": "P-1", "property": "electric field gradients and quadrupole couplings", "method": {"name": "r²SCAN+rVV10", "program": "dft", "known_error": "In our tests on 74 crystals, 83 quadrupole couplings of various elements lay typically 10% from the measured ones, and within 25% four times in five, though small ones can be far off."}, "notes": ["The gradients are for atoms at rest. Vzz is the tensor's principal value of largest size. A coupling is the size of eQVzz/h, for the isotope's tabulated quadrupole moment Q (Stone, IAEA, INDC(NDS)-0833, 2021). A site's number counts its element's sites in the structure's order.", "Our tests had no ²H, and no ¹⁴N in a molecule. Where water or a CH₃, NH₃ or NH₄ group turns, a measured coupling is an average, and can be far smaller."], "caution": "Some of these results are doubtful; see the notes after them.", "structure": {"cell": {"a": 6.268, "b": 7.369, "c": 14.882, "alpha": 95.07, "beta": 97.23, "gamma": 90.49}, "sites": [["C", "2i", 0.0477, 0.1407, 0.4122], ["C", "2i", 0.0233, 0.2525, 0.9462], ["C", "2i", 0.0791, 0.7572, 0.8757], ["C", "2i", 0.096, 0.6608, 0.4386], ["C", "2i", 0.1175, 0.2881, 0.5634], ["C", "2i", 0.1159, 0.3238, 0.1066], ["C", "2i", 0.1734, 0.8219, 0.039], ["C", "2i", 0.164, 0.8032, 0.5911], ["C", "2i", 0.1897, 0.1875, 0.4902], ["C", "2i", 0.1665, 0.3262, 0.018], ["C", "2i", 0.2225, 0.8267, 0.9514], ["C", "2i", 0.237, 0.7054, 0.5171], ["C", "2i", 0.2962, 0.8438, 0.7593], ["H", "2i", 0.0041, 0.71, 0.7403], ["H", "2i", 0.1016, 0.0584, 0.3556], ["H", "2i", 0.1509, 0.5851, 0.3804], ["H", "2i", 0.2869, 0.8771, 0.096], ["H", "2i", 0.317, 0.3883, 0.0073], ["H", "2i", 0.3537, 0.1418, 0.4942], ["H", "2i", 0.3736, 0.8861, 0.9396], ["H", "2i", 0.4023, 0.6621, 0.5218], ["O", "2i", 0.2418, 0.4045, 0.258], ["O", "2i", 0.4256, 0.4927, 0.1559], ["N", "2i", 0.1234, 0.7657, 0.788], ["N", "2i", 0.2703, 0.4122, 0.1772], ["N", "2i", 0.3113, 0.8543, 0.6697], ["N", "2i", 0.4037, 0.0295, 0.255], ["N", "2i", 0.4742, 0.9166, 0.8069], ["N", "2i", 0.504, 0.9349, 0.6635], ["Cl", "2i", 0.0876, 0.2572, 0.8368], ["Cl", "2i", 0.2999, 0.3551, 0.6581]], "relaxed_in": "r²SCAN+rVV10", "starting_structure": "a measured one from the Crystallography Open Database"}, "values": {"sites": {"C1": {"Vzz_1e21_V_per_m2": 2.89, "asymmetry": 0.18}, "C2": {"Vzz_1e21_V_per_m2": -3.13, "asymmetry": 0.74}, "C3": {"Vzz_1e21_V_per_m2": -2.66, "asymmetry": 0.3}, "C4": {"Vzz_1e21_V_per_m2": 2.71, "asymmetry": 0.24}, "C5": {"Vzz_1e21_V_per_m2": -3.5, "asymmetry": 0.5}, "C6": {"Vzz_1e21_V_per_m2": 2.72, "asymmetry": 0.54}, "C7": {"Vzz_1e21_V_per_m2": 3.54, "asymmetry": 0.26}, "C8": {"Vzz_1e21_V_per_m2": -2.9, "asymmetry": 0.72}, "C9": {"Vzz_1e21_V_per_m2": 2.69, "asymmetry": 0.21}, "C10": {"Vzz_1e21_V_per_m2": 2.72, "asymmetry": 0.34}, "C11": {"Vzz_1e21_V_per_m2": 2.36, "asymmetry": 0.6}, "C12": {"Vzz_1e21_V_per_m2": 2.7, "asymmetry": 0.21}, "C13": {"Vzz_1e21_V_per_m2": -1.3, "asymmetry": 0.4}, "H1": {"Vzz_1e21_V_per_m2": 3.04, "asymmetry": 0.21, "isotope": "2H", "quadrupole_coupling_size_MHz": 0.21, "highest_NQR_line_MHz": 0.168}, "H2": {"Vzz_1e21_V_per_m2": 2.78, "asymmetry": 0.06, "isotope": "2H", "quadrupole_coupling_size_MHz": 0.192, "highest_NQR_line_MHz": 0.147}, "H3": {"Vzz_1e21_V_per_m2": 2.8, "asymmetry": 0.07, "isotope": "2H", "quadrupole_coupling_size_MHz": 0.194, "highest_NQR_line_MHz": 0.149}, "H4": {"Vzz_1e21_V_per_m2": 2.76, "asymmetry": 0.05, "isotope": "2H", "quadrupole_coupling_size_MHz": 0.191, "highest_NQR_line_MHz": 0.145}, "H5": {"Vzz_1e21_V_per_m2": 2.87, "asymmetry": 0.05, "isotope": "2H", "quadrupole_coupling_size_MHz": 0.198, "highest_NQR_line_MHz": 0.151}, "H6": {"Vzz_1e21_V_per_m2": 2.89, "asymmetry": 0.04, "isotope": "2H", "quadrupole_coupling_size_MHz": 0.2, "highest_NQR_line_MHz": 0.152}, "H7": {"Vzz_1e21_V_per_m2": 2.79, "asymmetry": 0.08, "isotope": "2H", "quadrupole_coupling_size_MHz": 0.193, "highest_NQR_line_MHz": 0.148}, "H8": {"Vzz_1e21_V_per_m2": 2.89, "asymmetry": 0.06, "isotope": "2H", "quadrupole_coupling_size_MHz": 0.2, "highest_NQR_line_MHz": 0.152}, "O1": {"Vzz_1e21_V_per_m2": -20.7, "asymmetry": 0.9, "isotope": "17O", "quadrupole_coupling_size_MHz": 12.8, "highest_NQR_line_MHz": 3.44}, "O2": {"Vzz_1e21_V_per_m2": -21.9, "asymmetry": 0.7, "isotope": "17O", "quadrupole_coupling_size_MHz": 13.5, "highest_NQR_line_MHz": 3.76}, "N1": {"Vzz_1e21_V_per_m2": -7.89, "asymmetry": 0.63, "isotope": "14N", "quadrupole_coupling_size_MHz": 3.9, "highest_NQR_line_MHz": 3.54}, "N2": {"Vzz_1e21_V_per_m2": -1.93, "asymmetry": 0.56, "isotope": "14N", "quadrupole_coupling_size_MHz": 0.954, "highest_NQR_line_MHz": 0.849}, "N3": {"Vzz_1e21_V_per_m2": -7.3, "asymmetry": 0.32, "isotope": "14N", "quadrupole_coupling_size_MHz": 3.61, "highest_NQR_line_MHz": 3.0}, "N4": {"Vzz_1e21_V_per_m2": -9.61, "asymmetry": 0.37, "isotope": "14N", "quadrupole_coupling_size_MHz": 4.75, "highest_NQR_line_MHz": 4.0}, "N5": {"Vzz_1e21_V_per_m2": -7.83, "asymmetry": 0.83, "isotope": "14N", "quadrupole_coupling_size_MHz": 3.87, "highest_NQR_line_MHz": 3.7}, "N6": {"Vzz_1e21_V_per_m2": -8.7, "asymmetry": 0.89, "isotope": "14N", "quadrupole_coupling_size_MHz": 4.3, "highest_NQR_line_MHz": 4.19}, "Cl1": {"Vzz_1e21_V_per_m2": 36.1, "asymmetry": 0.15, "Vzz_axis": "towards a neighbouring C", "isotope": "35Cl", "quadrupole_coupling_size_MHz": 71.3, "highest_NQR_line_MHz": 35.8}, "Cl2": {"Vzz_1e21_V_per_m2": 35.2, "asymmetry": 0.15, "Vzz_axis": "towards a neighbouring C", "isotope": "35Cl", "quadrupole_coupling_size_MHz": 69.4, "highest_NQR_line_MHz": 34.8}}}, "ground_state": {"method": "r²SCAN+rVV10", "program": "dft", "energy_above_hull_meV_per_atom": 430, "magnetic_order": "none"}, "notes_on_the_results": {"notes": ["By Löwdin's projections, Cl1's p orbital along the axis of Vzz holds 1.26 electrons, and the two across it 1.94 each on average; Cl2's p orbital along the axis of Vzz holds 1.26 electrons, and the two across it 1.93 each on average. These counts move charge from anions to cations, so they compare only between sites with like neighbours, and to about 0.03 electron. In our tests such counts followed large changes of a gradient, but not always those of about 10%.", "Where the asymmetry is near 1, Vzz's sign and axis say little.", "The remaining notes are on the crystal's structure and ground state.", "Its volume ends 7% smaller than in the measured structure from which it began. The calculation leaves out thermal and zero-point expansion.", "In our tests on crystals of molecules, so narrow a gap in r²SCAN+rVV10 was typically 25 to 40% narrower than HSE06's, which may itself be too narrow."]}, "run_times": {"this_property": ["r²SCAN+rVV10 single point with electric field gradients (62 atoms, 60 k-points): 39 s on 16 vCPUs (Intel Xeon).", "r²SCAN+rVV10 single point (62 atoms, 60 k-points): 91 s on 16 vCPUs (Intel Xeon).", "Together these used 35 vCPU-minutes."]}}